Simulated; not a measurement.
{"formula": "Sc3InC", "space_group": "Pm-3m", "property": "surface energy and work function", "of": {"face": "(1 0 0)", "terminations": ["ScIn, with Sc2C at 2.27 Å beneath it as cut", "Sc2C, with ScIn at 2.27 Å beneath it as cut"]}, "method": {"name": "r²SCAN on a slab", "program": "dft", "known_error": "In our r²SCAN tests, work functions were 0.2 eV too low on average and up to 0.7 (37 faces of 16 crystals), and five elements' mean surface energies within 21% of measurement; compounds' are untested."}, "notes": ["The surface stress is rough: in our test on one face of a metal, it went from 0.8 to 1.9 N/m with the mesh and the thickness.", "The cut breaks 19.4 Sc–In (3.21 Å), 19.4 Sc–Sc (3.21 Å) and 4.8 Sc–C (2.27 Å) bonds per nm², for the two new faces together.", "The slab's two sides differ, so its energy and stress are their means, and any pair of numbers is in the order of the terminations.", "The slab is bare and stoichiometric. A learned potential (PET-OMat) chose its cut and starting positions, from which r²SCAN relaxed it, with its middle held. A reconstruction may have been missed, and no other thickness was tried."], "structure": {"cell": {"a": 4.543}, "sites": [["Sc", "3c", 0, 0.5, 0.5], ["In", "1a", 0, 0, 0], ["C", "1b", 0.5, 0.5, 0.5]], "relaxed_in": "r²SCAN", "starting_structure": "a calculated one from the Materials Project", "slab": {"atoms": 15, "thickness_A": 13.6, "surface_cell": {"a": 4.54, "b": 4.54, "gamma": 90.0}}}, "values": {"mean_surface_energy_J_per_m2": 1.58, "work_function_eV": [3.53, 3.41], "mean_tensile_surface_stress_averaged_over_directions_N_per_m": 0.9, "outer_atoms_move_out_from_slab_middle_A": [{"Sc": -0.09, "In": -0.21}, {"Sc": -0.02, "C": -0.05}]}, "ground_state": {"method": "r²SCAN", "program": "dft", "energy_above_hull_meV_per_atom": 0, "magnetic_order": "none"}, "run_times": {"this_property": ["The learned potential PET-OMat, first guess at the structure, which DFT may not use (5 atoms): 7 s on 4 vCPUs (Intel Xeon).", "The learned potential PET-OMat, screening and relaxations of candidate slabs, 3 runs (at most 112 atoms): from 39 s (1 face) to 1.8 min (7 faces) on 16 vCPUs (AMD EPYC), summing to 3.2 min.", "r²SCAN relaxation in a fixed cell, 5 runs (cell with vacuum): from 12 s (15 atoms, 64 k-points, 4 steps) to 88 s (60 atoms, 24 k-points, 5 steps) on 16 vCPUs (AMD EPYC), summing to 4.0 min.", "r²SCAN single point, 4 runs: from 16 s (5 atoms, 2,160 k-points) to 45 s (15 atoms, 144 k-points, cell with vacuum) on 4 vCPUs (AMD EPYC), summing to 2.2 min.", "r²SCAN single point, 5 runs: from 28 s (30 atoms, 81 k-points, cell with vacuum) to 67 s (60 atoms, 45 k-points, cell with vacuum) on 16 vCPUs (AMD EPYC), summing to 4.1 min.", "Together these used 3.2 vCPU-hours.", "These runs were for 5 cuts of its faces together."]}}